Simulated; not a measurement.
{"material": "amorphous Si₈₁Al₁₉ oxide", "family": "silicate glasses and oxynitrides", "design": {"base": "Si", "second": "Al", "second_percent": 19, "third": null, "third_percent": 0, "fourth": null, "fourth_percent": 0, "nitrogen": 0}, "nominal_atomic_percent": {"Al": 6.54, "O": 65.58, "Si": 27.88}, "method": "One cell of this glass, which learned potentials quenched from the melt and DFT then relaxed. One cell's values scatter about the glass's. Springs kept the hot anions from pairing. So fast a quench leaves more disorder than a real glass has, and the composition may really crystallise or unmix. VASP then calculated the cells in r²SCAN+rVV10 at one k-point, without spin. A cell counts as relaxed if no force is over 0.15 eV/Å. A learned potential proposes how the ions follow a strain or a field, and directions in which it slides are pinned. That can leave one cell's modulus a fifth too high. The moduli are Voigt's averages, an upper bound. Neighbours are counted within 1.32 times the cation's usual distance to its three nearest anions, and their means are over the cations. The mean bond length averages each kind of bond's median. The formation energy is from the elements' crystals and molecules, whose runs had their own cutoff and k-meshes, with no correction. The electrons' responses are plain r²SCAN's. The spectrum is of independent electrons on a finer mesh, with the empty bands raised by HSE06's shift. Tauc's line is fitted where α is 30,000 to 200,000 per cm, and no gap is given where it ends well below the cells' lowest transitions. The index is at 633 nm, from ε∞ in a finite field, with that spectrum's dispersion.", "check_against_measurements": {"summary": "Against measurements on dense films and bulk glasses of oxides and oxynitrides, this method's mean error, and its root-mean-square error in a change, were: density 1% low and 5% (45 cases); Young's modulus 18% low and 21% (29 cases); index 1% high and 3% (34 cases); dielectric constant κ 3% low and 37% (76 cases); Tauc gap 13% low and 23% (31 cases, and 1 with no value). Over amorphous materials of all sorts, they were 1% high and 2% for 50 bond lengths, and 1% high and 13% for 53 coordination numbers. No formation energy or thermal conductivity was compared.", "properties": {"density": {"bar": "met", "least_change_taken_as_resolved": "12%"}, "Young's modulus": {"bar": "missed, with an error in a change of 21% (23% among films), against a bar of 11% and 64% for predicting no change", "least_change_taken_as_resolved": "26%"}, "refractive index": {"bar": "missed, with an error in a change of 4.1% among films, against a bar of 3.5% and 19% for predicting no change", "least_change_taken_as_resolved": "7%"}, "dielectric constant κ": {"bar": "missed, with an error in a change of 37% (45% among films), against a bar of 15% and 90% for predicting no change", "least_change_taken_as_resolved": "45%"}, "Tauc gap": {"bar": "missed, with an error in a change of 23%, against a bar of 9% and 39% for predicting no change", "least_change_taken_as_resolved": "26%"}, "mean bond length": {"bar": "missed, with an error in a change of 2.7% among films, against a bar of 2% and 22% for predicting no change", "least_change_taken_as_resolved": "4%"}, "mean coordination number": {"bar": "missed, with an error in a change of 13% (15% among films), against a bar of 10% and 69% for predicting no change", "least_change_taken_as_resolved": "17%"}}}, "atoms_in_the_cell": {"Al": 6, "O": 63, "Si": 27}, "density_g_per_cm3": 2.281, "youngs_modulus_gpa": 71.06, "mean_coordination": 4.03, "mean_bond_length_angstrom": 1.644, "formation_energy_ev_per_atom": -2.985, "bulk_modulus_gpa": 44.977, "shear_modulus_gpa": 28.73, "failures": [], "structure_from_the_learned_potential": {"cubic_cell_side_angstrom": 11.229, "positions_angstrom": {"Al": [[3.317, 6.462, 0.969], [0.872, 9.688, 10.981], [1.304, 7.349, 3.677], [11.09, 4.606, 2.697], [1.992, 0.983, 10.971], [3.815, 9.323, 10.453]], "O": [[3.182, 7.591, 10.721], [9.142, 0.352, 10.333], [4.567, 9.492, 1.98], [4.768, 9.396, 6.493], [5.474, 9.41, 10.799], [4.167, 4.857, 6.535], [10.831, 4.519, 4.378], [7.464, 2.429, 0.781], [8.147, 4.524, 11.102], [4.792, 8.146, 4.19], [1.239, 1.288, 6.824], [10.873, 5.288, 6.833], [9.555, 10.465, 1.435], [1.758, 6.918, 8.447], [6.012, 10.552, 4.515], [0.355, 0.159, 0.136], [5.385, 2.262, 2.57], [9.518, 6.739, 0.586], [1.126, 3.674, 2.122], [8.543, 10.143, 3.951], [8.747, 6.958, 6.979], [7.029, 8.401, 5.574], [10.119, 2.056, 5.624], [3.662, 4.142, 2.401], [7.473, 0.818, 2.809], [3.431, 0.027, 7.902], [6.136, 4.207, 8.285], [9.791, 2.801, 10.235], [7.756, 1.139, 5.342], [5.841, 4.51, 3.834], [10.433, 6.805, 8.906], [0.168, 6.468, 2.489], [2.594, 5.031, 0.367], [2.557, 10.418, 10.963], [7.716, 5.935, 4.88], [9.494, 8.225, 2.618], [0.347, 8.513, 0.887], [7.739, 5.608, 2.358], [10.158, 1.107, 8.048], [3.439, 2.526, 7.33], [10.923, 10.716, 5.977], [2.146, 9.566, 6.411], [2.714, 7.52, 2.526], [7.2, 9.361, 1.726], [0.022, 8.296, 6.935], [1.454, 6.275, 4.995], [0.595, 9.085, 9.402], [7.837, 2.207, 8.726], [2.694, 2.233, 0.678], [4.319, 6.126, 8.804], [6.15, 6.479, 6.993], [3.931, 2.953, 4.741], [3.579, 8.796, 8.679], [1.725, 3.92, 5.946], [5.843, 0.33, 0.891], [1.921, 1.532, 9.358], [9.76, 4.289, 1.549], [4.876, 6.892, 1.652], [8.281, 3.452, 3.976], [0.715, 8.839, 4.35], [7.9, 3.456, 6.454], [9.832, 1.853, 1.263], [8.764, 4.775, 8.429]], "Si": [[0.597, 5.019, 5.534], [9.703, 5.905, 7.762], [8.654, 5.458, 1.041], [10.895, 0.991, 6.602], [5.65, 9.123, 5.175], [5.849, 9.954, 1.038], [0.604, 9.365, 5.858], [7.414, 4.84, 3.757], [3.283, 3.568, 6.102], [3.174, 7.182, 9.099], [7.428, 0.056, 4.214], [8.585, 2.547, 5.317], [7.649, 3.666, 8.037], [3.447, 9.789, 7.286], [2.464, 1.367, 7.882], [6.537, 1.534, 1.719], [8.979, 3.085, 0.449], [0.363, 7.827, 8.443], [5.204, 5.363, 7.646], [9.247, 1.605, 9.281], [7.419, 6.924, 6.097], [9.983, 0.461, 0.51], [2.495, 3.698, 1.326], [4.328, 8.028, 2.653], [10.519, 7.545, 1.575], [8.66, 9.583, 2.436], [4.702, 3.453, 3.405]]}}, "structure_relaxed_by_dft": {"cubic_cell_side_angstrom": 11.197, "positions_angstrom": {"Al": [[3.32, 6.425, 0.964], [0.882, 9.664, 10.95], [1.303, 7.315, 3.658], [11.047, 4.59, 2.682], [1.997, 0.972, 10.952], [3.819, 9.291, 10.419]], "O": [[3.175, 7.567, 10.698], [9.115, 0.349, 10.318], [4.544, 9.454, 1.962], [4.756, 9.375, 6.473], [5.48, 9.369, 10.759], [4.143, 4.849, 6.508], [10.79, 4.499, 4.361], [7.443, 2.43, 0.768], [8.107, 4.522, 11.047], [4.794, 8.11, 4.177], [1.236, 1.278, 6.805], [10.836, 5.255, 6.83], [9.533, 10.432, 1.446], [1.748, 6.89, 8.418], [5.984, 10.53, 4.485], [0.365, 0.16, 0.146], [5.367, 2.273, 2.555], [9.477, 6.74, 0.569], [1.109, 3.658, 2.091], [8.528, 10.127, 3.958], [8.724, 6.94, 6.981], [7.027, 8.398, 5.56], [10.091, 2.055, 5.597], [3.634, 4.154, 2.406], [7.46, 0.831, 2.801], [3.409, 0.02, 7.898], [6.107, 4.192, 8.262], [9.776, 2.797, 10.2], [7.719, 1.155, 5.336], [5.811, 4.517, 3.84], [10.406, 6.78, 8.906], [0.169, 6.434, 2.469], [2.591, 5.006, 0.34], [2.564, 10.388, 10.929], [7.72, 5.942, 4.854], [9.476, 8.19, 2.629], [0.362, 8.484, 0.884], [7.691, 5.604, 2.332], [10.12, 1.096, 8.018], [3.43, 2.518, 7.322], [10.884, 10.68, 5.946], [2.134, 9.524, 6.388], [2.715, 7.467, 2.518], [7.179, 9.323, 1.745], [0.01, 8.26, 6.905], [1.448, 6.253, 4.986], [0.601, 9.071, 9.368], [7.804, 2.192, 8.71], [2.72, 2.211, 0.692], [4.313, 6.108, 8.783], [6.126, 6.461, 6.945], [3.917, 2.931, 4.731], [3.566, 8.762, 8.651], [1.709, 3.893, 5.928], [5.831, 0.326, 0.89], [1.896, 1.534, 9.347], [9.717, 4.293, 1.532], [4.882, 6.854, 1.64], [8.247, 3.456, 3.952], [0.716, 8.808, 4.316], [7.88, 3.466, 6.437], [9.809, 1.861, 1.269], [8.738, 4.751, 8.426]], "Si": [[0.585, 4.997, 5.525], [9.674, 5.882, 7.762], [8.609, 5.46, 1.018], [10.861, 0.984, 6.574], [5.639, 9.102, 5.159], [5.839, 9.916, 1.035], [0.595, 9.328, 5.829], [7.383, 4.846, 3.742], [3.268, 3.551, 6.089], [3.16, 7.154, 9.078], [7.404, 0.07, 4.206], [8.559, 2.557, 5.297], [7.62, 3.653, 8.023], [3.432, 9.757, 7.266], [2.45, 1.363, 7.875], [6.519, 1.538, 1.709], [8.955, 3.088, 0.442], [0.357, 7.806, 8.418], [5.186, 5.353, 7.616], [9.22, 1.594, 9.256], [7.411, 6.92, 6.08], [9.963, 0.463, 0.525], [2.49, 3.683, 1.312], [4.326, 7.988, 2.642], [10.489, 7.523, 1.566], [8.642, 9.55, 2.45], [4.681, 3.454, 3.4]]}}, "run_times": ["melt and quench on the learned potential PET-MAD-S 1.6, 2 runs (96 to 99 atoms): 3,146 to 7,463 s each on 4 vCPUs (AMD EPYC, Intel Xeon).", "r²SCAN+rVV10 relaxation in VASP, 6 runs (96 to 104 atoms): 223 to 570 s each on 16 vCPUs (AMD EPYC, Intel Xeon).", "r²SCAN response to a field in VASP, 4 runs (96 to 104 atoms): 794 to 1,587 s each on 16 vCPUs (AMD EPYC, Intel Xeon).", "r²SCAN+rVV10 force constants in VASP, 4 runs (96 to 104 atoms): 397 to 493 s each on 16 vCPUs (AMD EPYC, Intel Xeon).", "r²SCAN+rVV10 elastic constants in VASP, 6 runs (96 to 104 atoms): 778 to 1,236 s each on 16 vCPUs (AMD EPYC, Intel Xeon).", "HSE06 levels in VASP, 4 runs (96 to 104 atoms): 113 to 127 s each on 16 vCPUs (AMD EPYC, Intel Xeon).", "r²SCAN optical spectrum in VASP, 4 runs (96 to 104 atoms): 377 to 621 s each on 16 vCPUs (AMD EPYC, Intel Xeon).", "r²SCAN response to a field in VASP (again, by damped steps, as the Born charges had missed their sum rule), 3 runs (96 to 104 atoms): 963 to 1,888 s each on 16 vCPUs (AMD EPYC, Intel Xeon).", "melt and quench on the learned potential PET-MAD-S 1.6 (with VASP's single points, to correct its pressure), 4 runs (96 to 104 atoms): 5,120 to 9,640 s each on 4 vCPUs (AMD EPYC)."]}